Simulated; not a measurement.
{"formula": "Ni2As2O7", "space_group": "C2/m", "property": "vacancy", "of": {"defect": "O vacancy", "charge": 0}, "method": {"name": "r²SCAN+U (U = 2.4 eV on Ni) supercell, relaxed in a fixed cell", "program": "dft", "known_error": ""}, "notes": ["Only the neutral defect was calculated, though in a crystal with a gap a charged one may cost less.", "An element's sites are numbered in the order in which the structure lists them.", "The remaining notes are on the crystal's structure and ground state.", "A real form can lie above another if it is made at high pressure or temperature. DFT can also misrank two forms, as r²SCAN puts rutile above anatase, and hcp Co above bcc.", "In our tests on oxides of divalent Mn or Ni, the gap in r²SCAN with a U was mostly too narrow, by up to 1.8 eV.", "r²SCAN+U can choose the wrong magnetic order, or give one to a crystal that really has none."], "values": {"formation_energy_with_its_atom_put_in_its_element_eV": null, "element_as": null, "change_of_net_moment_muB": null}, "structure": {"cell": {"a": 6.466, "b": 8.506, "c": 4.752, "beta": 101.93}, "sites": [["Ni", "4g", 0, 0.3123, 0], ["As", "4i", 0.2381, 0, 0.4014], ["O", "2c", 0, 0, 0.5], ["O", "4i", 0.402, 0, 0.7286], ["O", "8j", 0.2385, 0.1668, 0.2131]], "relaxed_in": "r²SCAN+U (U = 2.4 eV on Ni)", "starting_structure": "a calculated one from the Materials Project"}, "ground_state": {"method": "r²SCAN+U", "program": "dft", "energy_above_hull_meV_per_atom": 34, "magnetic_order": "antiferromagnetic"}, "notes_on_the_results": {"notes": ["Its energy isn't settled. The crystal itself has a lower form, into which the defect lets it relax. With the atom put back, the supercell of 88 atoms relaxes to 3 meV per atom under the crystal, or 0.27 eV in all. There O has moved furthest, by 0.40 Å, and to within 0.1 Å the space group is C2/m. In a supercell of 88 atoms that repeats every 10.3 Å, the calculation gave 2.27 eV for the vacancy on O1, against O₂'s fitted energy. The vacancy is set against the supercell relaxed without it, which lies 0.27 eV under the undistorted crystal. A lone vacancy's energy in this crystal may be very different, so nothing here counts as a value. A learned potential (PET-OMat) finds the crystal itself ready to distort, as DFT does, so DFT started from the undistorted crystal. Other minima weren't looked for, and one may be lower.", "The remaining notes are on the crystal's structure and ground state.", "Another structure of this formula, a measured one (COD 2104873) in space group P1, lies 9 meV per atom below the crystal."]}, "run_times": {"this_property": ["The learned potential PET-OMat, relaxations of a supercell with a vacancy (87 atoms, 3 defect positions): 3.0 min on 16 vCPUs (Intel Xeon).", "r²SCAN+U relaxation in a fixed cell, 11 runs (9 k-points, spin-polarised): from 47 s (87 atoms, 8 steps) to 6.1 min (87 atoms, 10 steps) on 16 vCPUs, summing to 45 min.", "r²SCAN+U single point (22 atoms, 36 k-points, spin-polarised): 24 s on 4 vCPUs (Intel Xeon).", "r²SCAN+U single point, 4 runs (spin-polarised): from 22 s (22 atoms, 108 k-points) to 5.5 min (87 atoms, 3×3×3 k-mesh) on 16 vCPUs (Intel Xeon), summing to 12 min.", "Together these used 16 vCPU-hours.", "Its runs, timed or not, include those on the perfect crystal, but not any shared ones behind its element's energy."]}}